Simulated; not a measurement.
{"formula": "Sr2Cu3AgSn4", "space_group": "P-4m2", "property": "plasma frequency and Fermi velocity", "method": {"name": "r²SCAN", "program": "The DFT code and BoltzTraP2 26.3.1", "known_error": "In our tests on 28 metals, its plasma frequencies missed the measured ones by 13% in the median and were mostly too high, most of all in the magnets Fe and FeSn, at 1.7 and 2.6 times the measured."}, "notes": ["BoltzTraP2 interpolated the bands from 594 irreducible k-points. The sums over the Fermi surface are at 300 K, without spin–orbit coupling. The plasma frequency is Drude's, unscreened. All electrons are taken to have one mean free path λ, which isn't calculated. Correlations that make electrons heavier are left out."], "structure": {"cell": {"a": 4.573, "c": 10.933}, "sites": [["Sr", "2g", 0, 0.5, 0.2452], ["Cu", "1a", 0, 0, 0], ["Cu", "2g", 0, 0.5, 0.6293], ["Ag", "1b", 0.5, 0.5, 0], ["Sn", "1c", 0.5, 0.5, 0.5], ["Sn", "1d", 0, 0, 0.5], ["Sn", "2g", 0, 0.5, 0.8661]], "relaxed_in": "r²SCAN", "starting_structure": "a calculated one from the Alexandria database"}, "values": {"plasma_frequency_eV": 5.43, "rms_fermi_velocity_1e5_m_per_s": 8.31, "resistivity_times_mean_free_path_1e-16_ohm_m2": 14.3, "lowest_plasma_frequency_eV": 4.71, "highest_plasma_frequency_eV": 5.75, "resistivity_times_mean_free_path_along_best_axis_1e-16_ohm_m2": 12.5, "resistivity_times_mean_free_path_along_worst_axis_1e-16_ohm_m2": 19.8}, "ground_state": {"method": "r²SCAN", "program": "dft", "energy_above_hull_meV_per_atom": 28, "magnetic_order": "none"}, "notes_on_the_results": {"notes": ["The plasma frequency is 5.75 eV in the ab plane and 4.71 along c, with a root mean square of 5.43. On their own k-mesh, these sums have 0.37 states per eV and atom at the Fermi level.", "The resistivity times λ is 12.5 × 10⁻¹⁶ Ω m² in the ab plane and 19.8 along c, with a harmonic mean of 14.3."]}, "run_times": {"this_property": ["r²SCAN single point with band energies (10 atoms, 196 k-points, bands at 40 k-points): 32 s on 4 vCPUs (AMD EPYC).", "r²SCAN single point with band energies, 6 runs (10 atoms, 196 k-points): from 15 s (bands at 105 k-points) to 43 s (bands at 320 k-points) on 16 vCPUs (AMD EPYC), summing to 3.4 min.", "BoltzTraP2, band interpolation and Boltzmann transport, 4 runs (10 atoms): from 5 s (5 bands, 40 irreducible k-points) to 9 s (5 bands, 594 irreducible k-points) on 4 vCPUs (AMD EPYC), summing to 28 s.", "Together these used 58 vCPU-minutes."]}}